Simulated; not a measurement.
{"what": "the F 1s, Si 2p and N 1s XPS lines at a defect", "defect": "a vacancy of N", "passivant": "2 F", "place": "0.1 Å into the Si from interface 1, Si(001) under Si₃N₄", "stack": "Si₃N₄ on Si(001)", "series": ["XPS lines: the passivants of one N vacancy (at N219, a vacancy of N) in a stack of Si₃N₄ on Si(001), by the passivant"], "model": "The clean cell has 253 atoms and is 11.5 × 11.5 Å in the plane. It repeats 19 Å of Si and 10 Å of amorphous Si₃N₄, with no vacuum. In the plane the Si has r²SCAN's lattice constant (a = 5.444 Å). The film is one small network of about 2.9 g/cm³, which stands in for the glass. 12% of its atoms are H, which its band edges and permittivity leave out. The channel's atoms with one, two and three bonds to N number 1, 6 and 2 at interface 1, and 2, 5 and 3 at interface 2. The cell has one twofold N atom and one fourfold N atom. The cell is one of 48 networks that were annealed by switching bonds under a model of springs, with 18 H atoms on chosen sorts of site. The learned potential PET-MAD relaxed the lowest, and r²SCAN chose among eight for a low energy, a clean gap, a small field in the channel and a usual density. The cell was aged until 47 anneals and pushes with PET-MAD proposed nothing that r²SCAN put 0.01 eV lower. r²SCAN then relaxed its atoms and its period. A real interface has many local structures, and this is only one.", "method": "XPS binding energies by ΔSCF in VASP 6.6.1, with plane waves to 420 eV and PAW potentials, in the screened hybrid HSE06, the meta-GGA r²SCAN and the GGA PBEsol, each self-consistent. A binding energy is the total energy with one core electron taken from one atom, less the ground state's, with the atoms held. The valence electrons relax about the hole. The hole is spherical and has no spin, and the other core electrons are frozen, so there are no multiplets, spin–orbit splittings, satellites or widths. The structures were relaxed beforehand in our DFT code's HSE06. The runs have the one k-point (¼, ¼, ¼). The electron leaves the cell, and the hole's periodic images are removed by this study's own solution of Komsa and Pasquarello's model, with the layers' calculated optical permittivities. That leaves a lone hole at its nearest interface, with the thick layer on each side going on for ever, and with any layer of under 8.5 Å between them as it is. No layer has free carriers. The defect has the lowest form that a search found near its site, from starts that were built by rule or proposed by learned potentials. It's named as it was built, and its bonds show what it became. Only a few of the added and near atoms have a hole. Most near ones were picked for a bond to an added atom or for the largest change of their potential in our DFT code, so they aren't typical. Each charge has the spin that a search for lower electronic states found in our DFT code, and keeps it with the hole. Of the charges that stayed at the defect, those given are up to three that HSE06 has lowest as the Fermi level crosses the gap of Si, with the one at its top, and the neutral one of a bare O vacancy. None under −4 was tried, and those over +4 only for some impurities and added protons. The defect's own images are removed by that model too, with static permittivities, and its cell is lined up with the clean stack at the far atoms. The PAW files are F, H, N and Si_GW. VASP's warning from BRMIX comes once, as a charged cell's run starts from neutral atoms' densities, and is harmless there. Where mixing didn't settle, a run went on by direct minimisation, and any error from FEXCP is that first try's.", "known_errors": "Against measurements, this study's HSE06 values (r²SCAN's at metals) were off on average by 0.32 eV (28.4%) in 55 shifts of atoms at interfaces or defects (with the right sign in 50 of the 51 of 0.3 eV or more), 0.33 eV (12.1%) in 16 shifts between layers (with the right sign in 16 of the 16 of 0.3 eV or more) and 0.42 eV (42% of a typical shift of 1 eV) in 38 lines counted from another element's or from a metal's Fermi level. Our marks are 25% with nine right signs in ten for each of the first two groups, and 0.5 eV for the third. By those, the first misses. Without GeO₂'s values, whose miss led us to change Ge's PAW file, the first group was 0.29 eV (26.6%) off, and the first misses. 49 more measured values have no calculated one. A measured peak's assignment to a bonding is itself often inferred, and some were measured on another shell, as Ga's and Ge's 3d. Of the shifts in the first two groups, Si's 36 were 0.20 eV (10.8%) off. As a test of the frozen core, HSE06's shifts between gas molecules were set against all-electron ΔSCF in PySCF: F 1s was, on average over 9 shifts, 0.05 eV (3%) off, mostly too large; Si 2p was, on average over 5 shifts, 0.26 eV (12%) too large; N 1s was, on average over 5 shifts, 0.07 eV (2%) off. In r²SCAN, a cell of twice the area moved six shifts in three clean stacks by up to 0.04 eV (4% of a shift of 1 eV), and a 4 × 4 mesh of k-points by up to 0.01. A shift between two layers includes this model's interface dipole. Its error can only be judged from the band offsets, which have the functional's own error too. In our DFT code's HSE06 its barrier for holes from Si into amorphous Si₃N₄, as a mean over its interfaces, is 0.43 eV (23%) under the median of 5 laboratories' measurements. Over this study's defects the size checks average 0.02, 0.03 and 0.07 eV at charges 0, ±1 and ±2 (about 9, 3 and 6% of the initial-state changes), though far-reaching forms have none. At ±3 and ±4, where few have one, the correction for the defect's images averages 0.4 eV (25%). No higher charge has one, so those are the least sure. ", "notes": ["An unpaired electron splits the lines of the atoms that it lies on, and the values are of the mean.", "No value is given where it wasn't run, as r²SCAN's hole had drawn electrons into an empty level. That is so in HSE06 for Si109 in charge 0.", "No value is given where the hole pulls an empty level under the filled ones, and draws electrons into it, which sudden photoemission need not do. That is so in r²SCAN and PBEsol for Si109 in charge 0."], "conventions": "A shift is positive where the binding energy is higher, and counts from a layer's mean line in the clean stack: Si 2p from that of the Si and N 1s from that of the amorphous Si₃N₄. A mean line is that of the layer's regular inner atoms, with their mean initial state and the mean screening of up to three of them. A shift's initial-state part is that of the core's Kohn–Sham level in the ground state, and its final-state part is the rest, which comes from how the hole is screened. Each binding energy is calculated as a difference from the same line in a gas, and put on an absolute scale by the measured F 1s at 694.23 eV in HF (as given in Huang, J. Chem. Theory Comput., 20, 7990, 2024), Si 2p at 107.3 eV in SiH₄ (as given in Ozaki, arXiv:1607.05544, 2016) and N 1s at 405.56 eV in NH₃ (as given in Huang, J. Chem. Theory Comput., 20, 7990, 2024). A shift uses no measured value. The valence edge of Si is its bulk's, at the layer's middle in the clean stack, in each functional's own bands, and a crystal's includes spin–orbit coupling. Its distance from this cell's last filled level is our DFT code's, with r²SCAN's for PBEsol. A measurement from the Fermi level is higher by that level's height over the edge. An IAO charge is an atom's charge in our DFT code's intrinsic atomic orbitals, in HSE06, without the hole. Atoms keep their numbers in the clean stack. A depth counts from the plane that divides two layers, which an interface's own atoms can lie on either side of. Both interfaces are Si(001) under Si₃N₄. Added atoms follow the last. A change is an atom's binding energy with the defect, less its own in the clean stack. Places in Å count from the defect's centre, with z across the layers.", "mean_lines_of_the_clean_stack": [{"line": "Si 2p", "layer": "Si", "inner_atoms": 81, "of_which_a_hole_counts_in_the_mean": 1, "shift_eV": "the zero", "Si 2p binding energy from the valence edge of Si, eV": {"HSE06": 99.15, "r²SCAN": 99.3, "PBEsol": 99.61}, "standard_deviation_of_their_initial_state_shifts_in_PBEsol_eV": 0.13, "slope_of_the_layer's_initial_state_shifts_along_z_in_PBEsol_eV_per_nm": 0.06, "part of the line that is screening by the other layers, in the continuum model, eV": 0.02}, {"line": "Si 2p", "layer": "amorphous Si₃N₄", "inner_atoms": 23, "of_which_a_hole_counts_in_the_mean": 3, "shift_eV": {"HSE06": 2.58, "r²SCAN": 2.67, "PBEsol": 2.37}, "Si 2p binding energy from the valence edge of Si, eV": {"HSE06": 101.73, "r²SCAN": 101.97, "PBEsol": 101.98}, "standard_deviation_of_their_initial_state_shifts_in_PBEsol_eV": 0.36, "slope_of_the_layer's_initial_state_shifts_along_z_in_PBEsol_eV_per_nm": -0.1, "part of the line that is screening by the other layers, in the continuum model, eV": -0.12}, {"line": "N 1s", "layer": "amorphous Si₃N₄", "inner_atoms": 18, "of_which_a_hole_counts_in_the_mean": 3, "shift_eV": "the zero", "N 1s binding energy from the valence edge of Si, eV": {"HSE06": 397.28, "r²SCAN": 397.53, "PBEsol": 397.8}, "standard_deviation_of_their_initial_state_shifts_in_PBEsol_eV": 0.38, "slope_of_the_layer's_initial_state_shifts_along_z_in_PBEsol_eV_per_nm": -0.1, "part of the line that is screening by the other layers, in the continuum model, eV": -0.11}], "the_same_atoms_in_the_clean_stack": [{"atom": "Si109", "place": "0.9 Å into the Si from interface 1", "bonds_angstrom": {"N211": 1.777, "N219": 1.833, "Si100": 2.366, "Si105": 2.525}, "iao_charge": 0.8, "Si 2p shift, eV": {"HSE06": 1.68, "r²SCAN": 1.67, "PBEsol": 1.5}, "parts_of_PBEsol's_shift_eV": {"initial_state": 1.17, "final_state": 0.33}}, {"atom": "N225", "place": "0.4 Å into the Si from interface 1", "bonds_angstrom": {"Si184": 1.76, "Si112": 1.767, "Si110": 1.802}, "bond_angles_degrees": [116, 116, 122], "iao_charge": -1.06, "N 1s shift, eV": {"HSE06": -0.29, "r²SCAN": -0.31, "PBEsol": -0.31}, "parts_of_PBEsol's_shift_eV": {"initial_state": 0.31, "final_state": -0.62}}], "with_the_defect": [{"charge": "+1", "net_spin_moment_mu_B": 0, "Fermi levels at which our DFT code's HSE06 has it lowest of the charges that stayed at the defect, in eV over the valence edge of Si where that layer comes nearest, in a gap of 1.13 eV": [0.0], "place": "0.2 Å into the Si from interface 1", "new_bonds_angstrom": {"Si109–F255": 1.65, "Si186–F254": 1.63}, "atoms_with_a_hole": [{"atom": "F255", "which": "added", "place": "0.6 Å into the Si from interface 1", "bonds_angstrom": {"Si109": 1.653}, "iao_charge": -0.54, "F 1s binding energy from the valence edge of Si, eV": {"HSE06": 685.65, "r²SCAN": 685.96, "PBEsol": 685.94}}, {"atom": "Si109", "which": "bonded to the added F", "place": "1.1 Å into the Si from interface 1", "bonds_angstrom": {"F255": 1.653, "N211": 1.76, "Si100": 2.348, "Si105": 2.415}, "iao_charge": 0.95, "Si 2p shift, eV": {"HSE06": 2.34, "r²SCAN": 2.32, "PBEsol": 2.05}, "parts_of_PBEsol's_shift_eV": {"initial_state": 1.6, "final_state": 0.45}, "change_eV": {"HSE06": 0.67, "r²SCAN": 0.65, "PBEsol": 0.55}, "parts_of_PBEsol's_change_eV": {"initial_state": 0.43, "final_state": 0.12}}, {"atom": "N225", "which": "3.1 Å from the defect's centre", "place": "0.4 Å into the Si from interface 1", "bonds_angstrom": {"Si112": 1.71, "Si184": 1.803, "Si110": 1.828}, "bond_angles_degrees": [110, 118, 126], "iao_charge": -1.05, "N 1s shift, eV": {"HSE06": 0.31, "r²SCAN": 0.23, "PBEsol": 0.12}, "parts_of_PBEsol's_shift_eV": {"initial_state": 0.89, "final_state": -0.77}, "change_eV": {"HSE06": 0.6, "r²SCAN": 0.54, "PBEsol": 0.43}, "parts_of_PBEsol's_change_eV": {"initial_state": 0.58, "final_state": -0.15}}], "near_atoms_angstrom": {"F255": [0.87, 0.63, -0.45], "F254": [-0.98, -0.67, 0.41], "Si112": [0.54, -1.73, -1.38], "Si186": [-1.15, -0.46, 2.02], "Si109": [0.48, 2.17, -0.89], "N239": [-1.16, 1.2, 2.21], "N211": [-0.18, 2.91, 0.56], "N229": [-0.01, -1.68, 2.48], "N225": [0.55, -3.01, -0.24], "Si103": [-1.49, -1.36, -2.43], "Si184": [-0.32, -3.01, 1.34], "Si174": [-1.76, 2.57, 1.32], "Si100": [-1.35, 2.27, -2.36], "Si117": [-3.38, -0.9, -1.05], "N133": [-2.74, -0.99, 2.35], "Si104": [2.6, -1.35, -2.41], "Si181": [0.95, 3.3, 1.87], "N238": [-2.0, -3.25, 1.07], "Si158": [-3.26, -2.04], "Si105": [2.61, 2.43, -2.01], "H134": [-3.35, -0.24, 2.67]}, "PBEsol's initial-state changes of the near atoms' lines, with no hole, eV": {"Si112 2p": 0.8, "Si186 2p": 0.44, "Si109 2p": 0.43, "N239 1s": 0.44, "N211 1s": 0.41, "N229 1s": 0.39, "N225 1s": 0.58, "Si103 2p": 0.62, "Si184 2p": 0.6, "Si174 2p": 0.35, "Si100 2p": 0.32, "Si117 2p": 0.49, "N133 1s": 0.32, "Si104 2p": 0.41, "Si181 2p": 0.24, "N238 1s": 0.31, "Si158 2p": 0.37, "Si105 2p": 0.08}}, {"charge": "0", "net_spin_moment_mu_B": 1, "hirshfeld_spins_in_dft's_HSE06": {"Si109": 0.5}, "place": "at interface 1", "new_bonds_angstrom": {"Si112–F255": 1.62, "Si186–F254": 1.62}, "atoms_with_a_hole": [{"atom": "F255", "which": "added", "place": "0.2 Å into the Si from interface 1", "bonds_angstrom": {"Si112": 1.623}, "iao_charge": -0.55, "F 1s binding energy from the valence edge of Si, eV": {"HSE06": 684.85, "r²SCAN": 685.24, "PBEsol": 685.3}}, {"atom": "Si109", "which": "2.8 Å from the defect's centre", "place": "1.2 Å into the Si from interface 1", "bonds_angstrom": {"N211": 1.781, "Si100": 2.294, "Si105": 2.398}, "bond_angles_degrees": [105, 116, 129], "iao_charge": 0.39}, {"atom": "N225", "which": "2.7 Å from the defect's centre", "place": "0.4 Å into the Si from interface 1", "bonds_angstrom": {"Si112": 1.743, "Si184": 1.778, "Si110": 1.788}, "bond_angles_degrees": [117, 119, 121], "iao_charge": -1.08, "N 1s shift, eV": {"HSE06": -0.29, "r²SCAN": -0.3, "PBEsol": -0.31}, "parts_of_PBEsol's_shift_eV": {"initial_state": 0.24, "final_state": -0.55}, "change_eV": {"HSE06": 0.0, "r²SCAN": 0.01, "PBEsol": 0.0}, "parts_of_PBEsol's_change_eV": {"initial_state": -0.07, "final_state": 0.07}}], "near_atoms_angstrom": {"F255": [1.19, -0.14, -0.17], "F254": [-1.18, -0.24, 0.28], "Si112": [0.66, -1.22, -1.26], "Si186": [-1.29, -0.11, 1.89], "N229": [-0.16, -1.34, 2.35], "N225": [0.46, -2.68, -0.34], "Si109": [0.25, 2.56, -1.11], "N239": [-1.29, 1.55, 2.09], "Si184": [-0.43, -2.68, 1.2], "Si103": [-1.41, -0.98, -2.47], "N211": [-0.33, 3.26, 0.42], "Si117": [-3.41, -0.55, -1.22], "Si174": [-1.9, 2.92, 1.18], "N133": [-2.88, -0.65, 2.23], "N238": [-2.12, -2.9, 0.92], "Si104": [2.54, -1.09, -2.62], "Si158": [-3.38, -1.68, 0.97], "Si115": [-3.39, 1.92, -1.3], "H134": [-3.5, 0.1, 2.52], "N248": [4.62, 0.3, -0.14], "Si113": [4.46, -1.12, -1.21]}, "PBEsol's initial-state changes of the near atoms' lines, with no hole, eV": {"Si112 2p": 0.09, "Si186 2p": 0.17, "N229 1s": 0.13, "N225 1s": -0.07, "Si109 2p": -0.51, "N239 1s": 0.2, "Si184 2p": 0.26, "Si103 2p": 0.17, "N211 1s": 0.29, "Si117 2p": 0.17, "Si174 2p": 0.14, "N133 1s": 0.06, "N238 1s": 0.05, "Si104 2p": -0.2, "Si158 2p": 0.13, "Si115 2p": 0.05, "N248 1s": 0.07, "Si113 2p": -0.03}}], "agreement_of_the_functionals_on_the_changes": {"margin": 0.1, "all methods": {"on_each_atom's_sign": {"agree": 2, "disagree": 0, "too_close_to_tell": 1}, "on_each_pair's_order": {"agree": 2, "disagree": 0, "too_close_to_tell": 1}}, "r²SCAN against HSE06": {"on_each_atom's_sign": {"agree": 2, "disagree": 0, "too_close_to_tell": 1}, "on_each_pair's_order": {"agree": 2, "disagree": 0, "too_close_to_tell": 1}, "mean_difference": -0.0233, "mean_absolute_difference_as_percent_of_the_mean_size": 7.1, "mean_absolute_difference_in_changes_between_atoms_as_percent_of_their_mean_size": 10.4}, "PBEsol against HSE06": {"on_each_atom's_sign": {"agree": 2, "disagree": 0, "too_close_to_tell": 1}, "on_each_pair's_order": {"agree": 2, "disagree": 0, "too_close_to_tell": 1}, "mean_difference": -0.0967, "mean_absolute_difference_as_percent_of_the_mean_size": 22.8, "mean_absolute_difference_in_changes_between_atoms_as_percent_of_their_mean_size": 25.4}}, "median minutes for one hole on 32 CPUs, with each functional starting from the last one's orbitals": {"PBEsol": 3.1, "r²SCAN": 4.3, "HSE06": 16.0}, "run_times": ["single points of the ground state in VASP, in PBEsol, then r²SCAN, then HSE06, 3 runs (253 to 254 atoms): 1,359 to 3,079 s each on 32 vCPUs (AMD EPYC, Intel Xeon).", "single points with a core hole in VASP, in PBEsol, then r²SCAN, then HSE06, 14 runs (253 to 254 atoms): 948 to 3,706 s each on 32 vCPUs (AMD EPYC, Intel Xeon).", "single points with a core hole in VASP, in PBEsol, then r²SCAN (254 atoms): 790 s on 32 vCPUs (AMD EPYC)."]}